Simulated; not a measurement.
{"title": "PH₃(g) + Cl* → PH₂* + HCl(g), at a surface Al atom on AlSb(110)", "sort": "exchange with a surface group", "process": "epitaxy on AlSb from the vapour, or its doping, pretreatment or contamination", "equation": "PH₃(g) + Cl* → PH₂* + HCl(g)", "surface": "AlSb(110): unreconstructed, and the face of cleavage rather than the usual one of growth. It is clean but for the reacting site. The site is two bonded surface atoms (Al and Sb), of which the first bears Cl and the second H. The step takes place at the first of those two atoms. In the equation, * marks a group on the surface.", "molecules": ["phosphine"], "series": [{"series": "exchange with a surface group, as the crystal changes (reaction: PH₃(g) + Cl* → PH₂* + HCl(g); face: (110); cover of the other sites: none; other atom's group: H)", "what_changes": "the crystal", "here": "AlSb, at a surface Al atom"}, {"series": "exchange with a surface group, as the reaction changes (crystal: AlSb; face: (110); cover of the other sites: none; other atom's group: H; at a surface Al atom)", "what_changes": "the reaction", "here": "PH₃(g) + Cl* → PH₂* + HCl(g)"}], "method": {"slab": "The slab has 5 atomic layers, and was built at the bulk's r²SCAN+rVV10 lattice constants. Its lowest layer is held, as is the underside's ending of H. The top's reconstruction and cover were chosen, and weren't tested against others. For this record DFT relaxed all but the 24 held atoms of the slab's 74 (Al₃₀Sb₃₀H₁₃Cl), in a periodic cell of 13.06 by 12.32 Å at 90° (1.61 nm²) that is 27.5 Å high.", "dft": "Plane-wave PAW DFT in our DFT code, with a cutoff of 510 eV (around which the plane waves fade out), a 2×2 mesh of k-points shifted from Γ by 0.5 and 0.5 of a step, Gaussian smearing of 0.02 eV and a dipole correction. Each gas is one molecule in a box, at the same cutoff. Structures were converged on r²SCAN+rVV10's own forces, to 0.03 eV/Å unless a doubt says otherwise, by our optimiser, in which a learned potential only chooses the next point. Each energy is then a single point with a search for lower electronic states, magnetic ones included. The values in HSE06-D3(BJ), rev-vdW-DF2, RPBE and ωB97M-V are such single points on r²SCAN+rVV10's structures, and not those methods' own minima or saddles. RPBE has no dispersion term, so can put a state that dispersion binds, as it does a large adsorbed molecule, far too high.", "search": "Paths were searched with the potential PET-MAD (PET-MAD-S 1.6, learned from r²SCAN without spin), with D3(BJ) added. From 1 choice of reacting atoms it relaxed 113 poses with the bonds half made, tried to climb from 6 of them to saddles, and drove the bonds from 10 other starts, and found 9 paths, repeats included. 2 of the lowest paths were then tried in DFT. The record gives one that runs downhill from the gas if there is one, and otherwise the lowest, preferring those without side reactions. A lower path, or another reaction altogether, may exist. Any barrier between the gas and the path's start wasn't searched for in DFT.", "zero_point_terms": "They are harmonic, from the vibrations of 10 atoms at and around the reacting bonds, with all the others held. Each is for r²SCAN+rVV10's own states, and needn't suit a method whose value is between others.", "warnings": "The optimiser's points go through the program's interface for dynamics, which can warn of a trajectory's energy whenever the search jumps to an unrelated structure. A real change of electronic state at a given structure shows against its single point, and is then listed as a doubt."}, "known_errors": ["This sort of step hasn't been checked against measurements. Where 17 of our saddles' energies from the gas were set against experiments, mostly for small molecules on silicon and metals, r²SCAN+rVV10 was off by 0.38 eV on average (70% of their mean size), and too low in 16. On the same structures the error was 0.30 eV (55%) in rev-vdW-DF2, 0.28 eV (51%) in RPBE.", "In 94 random steps of this kind, a second search with two to four times the tries found a path more than 0.1 eV lower, or one with no barrier, in 6, where barriers averaged 1.0 eV. Six slower ones hadn't ended, and neither search can find a mechanism that wasn't among its routes.", "On our structures, mostly of non-metals, VASP's single points repeated 133 of r²SCAN+rVV10's barriers to 0.008 eV on average (1% of their mean size), and 159 reaction energies to 0.012 eV (1%). A finer k-mesh moved such values by under 0.01 eV on average (under 1%), and by 0.17 eV at most.", "Energies are electronic ones, extrapolated to no smearing, with no zero-point, thermal or entropy terms and no spin–orbit coupling. They hold for this slab and coverage, and the slab's size wasn't varied for this case."], "reacting_bonds": {"site_and_mechanism": "the molecule's H atom bonds to the surface group's Cl atom, and the rest of the molecule stays on the surface", "bonds_to_form": ["H76–Cl74"], "bonds_to_break": ["P75–H76"], "pairs_that_the_search_drew_together": ["P75–Al8"], "bonds_free_to_break_or_stay": ["Al8–Cl74"]}, "outcome": "No saddle was found. The atoms were dragged into the product's bonding, and fell out of it when they were let go. So as far as it was followed, the step needs only the rise to the products apart. The rest of the way to the gas wasn't calculated.", "values": [{"quantity": "rise with no saddle", "definition": "The energy of the products apart less that of the path's start. r²SCAN+rVV10 found no saddle on the way. The other methods didn't test for one.", "eV": {"r²SCAN+rVV10": 2.3, "HSE06-D3(BJ)": 2.34, "rev-vdW-DF2": 2.07, "RPBE": 1.65, "ωB97M-V": 2.28}, "agreement": "The slab's 4 methods with dispersion span 0.27 eV, or 12% of r²SCAN+rVV10's value.", "zero_point_term_to_add_eV": {"r²SCAN+rVV10": -0.11}}, {"quantity": "adsorption energy", "definition": "The energy of the path's start less that of the reactants apart. It's negative where the gas binds, before it reacts. Only places near the reacting sites were searched.", "eV": {"r²SCAN+rVV10": -1.17, "HSE06-D3(BJ)": -1.34, "rev-vdW-DF2": -1.01, "RPBE": -0.56, "ωB97M-V": -1.14}, "agreement": "The slab's 4 methods with dispersion agree on the sign, and span 0.33 eV, or 28% of r²SCAN+rVV10's value. RPBE, without dispersion, has the same sign as r²SCAN+rVV10.", "zero_point_term_to_add_eV": {"r²SCAN+rVV10": 0.08}}, {"quantity": "reaction energy", "definition": "The energy of the products apart less that of the reactants apart. It's negative where the step releases energy. The surface after was relaxed from this path's end, and may not be in its lowest form.", "eV": {"r²SCAN+rVV10": 1.13, "HSE06-D3(BJ)": 1.0, "rev-vdW-DF2": 1.06, "RPBE": 1.09, "ωB97M-V": 1.14}, "agreement": "The slab's 4 methods with dispersion agree on the sign, and span 0.14 eV, or 12% of r²SCAN+rVV10's value. RPBE, without dispersion, has the same sign as r²SCAN+rVV10.", "zero_point_term_to_add_eV": {"r²SCAN+rVV10": -0.04}}], "states": {"about": "All of these are r²SCAN+rVV10's, unless a key names another method. An atom's number is its place in the cell, and a bonded neighbour is any atom within about 1.3 times the sum of the covalent radii, which at a saddle can be a mere contact. Energies count from the surface before the step, with any arriving gas far away. Stiff vibrations are the harmonic ones above 1300 cm⁻¹, of the atoms around the reacting bonds alone. A slab's gap and edges are those of the whole thin slab at its k-points, surface states and underside included, so they aren't the material's own. Those points omit Γ, so they can overstate even the slab's gap, and serve only to compare states. Where a molecule has no bound empty level, its LUMO is a state of its box. The dipole is the whole cell's, and is positive where its positive end is on top.", "in_order": [{"state": "the surface before the step", "is": "a minimum", "lengths_Å": {"Al8–Cl74": 2.13}, "stiff_vibrations_per_cm": [1947], "bonded_neighbours_Å": {"Al8": "Cl74 2.13, Sb5 2.66, Sb20 2.67, Sb4 2.75", "Cl74": "Al8 2.13"}, "bader_charges_e": {"Al8": 2.02, "Cl74": -0.85}, "gap_eV": {"r²SCAN+rVV10": 1.5, "HSE06-D3(BJ)": 1.83}, "band_edges_from_the_vacuum_eV": {"r²SCAN+rVV10": {"highest_filled": -5.49, "lowest_empty": -3.99}, "HSE06-D3(BJ)": {"highest_filled": -5.66, "lowest_empty": -3.83}}, "dipole_e_Å": 0.0}, {"state": "the arriving gas", "is": "a molecule of PH₃", "lengths_Å": {"P75–H76": 1.42}, "stiff_vibrations_per_cm": [2395, 2403, 2405], "bonded_neighbours_Å": {"P75": "H76 1.42, H77 1.42, H78 1.42", "H76": "P75 1.42"}, "bader_charges_e": {"P75": 1.52, "H76": -0.51}, "homo_lumo_gap_eV": {"r²SCAN+rVV10": 6.77, "HSE06-D3(BJ)": 6.92}}, {"state": "the path's start", "is": "a minimum", "energy_eV": -1.17, "lengths_Å": {"H76–Cl74": 3.05, "P75–H76": 1.41, "P75–Al8": 4.82, "Al8–Cl74": 2.15}, "stiff_vibrations_per_cm": [1934, 2409, 2443, 2458], "bonded_neighbours_Å": {"Al8": "Cl74 2.15, Sb5 2.66, Sb20 2.67, Sb4 2.73", "Cl74": "Al8 2.15", "P75": "H77 1.41, H78 1.41, H76 1.41, Al7 2.45", "H76": "P75 1.41"}, "bader_charges_e": {"Al8": 2.01, "Cl74": -0.86, "P75": 1.38, "H76": -0.46, "sum over the atoms from the gas": -0.06}, "gap_eV": {"r²SCAN+rVV10": 1.56, "HSE06-D3(BJ)": 1.9}, "dipole_e_Å": 0.4, "other_bonds_since_the_reactants": "Al7–P75 formed"}, {"state": "the path's end", "is": "no minimum, but the point to which the atoms were dragged", "energy_eV": 0.99, "lengths_Å": {"H76–Cl74": 1.28, "P75–H76": 3.28, "P75–Al8": 5.1, "Al8–Cl74": 5.11}, "other_bonds_since_the_reactants": "Al7–P75 formed"}, {"state": "the surface after the step", "is": "a minimum", "lengths_Å": {"P75–Al8": 5.32}, "stiff_vibrations_per_cm": [1943, 2347, 2364], "bonded_neighbours_Å": {"Al8": "Sb5 2.60, Sb20 2.61, Sb4 2.66", "P75": "H78 1.42, H77 1.43, Al7 2.35"}, "bader_charges_e": {"Al8": 1.68, "P75": 0.3}, "gap_eV": {"r²SCAN+rVV10": 1.48, "HSE06-D3(BJ)": 1.81}, "band_edges_from_the_vacuum_eV": {"r²SCAN+rVV10": {"highest_filled": -5.38, "lowest_empty": -3.9}, "HSE06-D3(BJ)": {"highest_filled": -5.56, "lowest_empty": -3.74}}, "dipole_e_Å": 0.08, "other_bonds_since_the_reactants": "Al7–P75 formed"}, {"state": "the leaving gas", "is": "a molecule of HCl", "lengths_Å": {"H76–Cl74": 1.28}, "stiff_vibrations_per_cm": [2970], "bonded_neighbours_Å": {"Cl74": "H76 1.28", "H76": "Cl74 1.28"}, "bader_charges_e": {"Cl74": -0.29, "H76": 0.29}, "homo_lumo_gap_eV": {"r²SCAN+rVV10": 7.77, "HSE06-D3(BJ)": 8.29}}]}, "structures": {"about": "Positions in Å of the reacting groups and the atoms that hold them, with the vacuum along +z. The slab is periodic in its plane, so two bonded atoms may be printed a cell apart. The minima and saddles are r²SCAN+rVV10's.", "the path's start": "Sb4 2.22 4.62 15.91; Sb5 6.52 4.31 16.41; Al7 -0.16 5.87 15.86; Al8 4.53 6.05 16.13; Sb20 4.37 7.60 13.96; Cl74 4.24 7.24 17.90; P75 0.19 7.19 17.89; H76 1.30 8.06 17.90; H77 0.41 6.44 19.06; H78 -0.84 8.06 18.31", "the surface after the step": "Sb4 2.14 4.65 15.94; Sb5 6.58 4.29 16.40; Al7 -0.19 6.09 16.21; Al8 4.55 5.70 15.58; Sb20 4.36 7.68 13.89; P75 0.20 7.33 18.18; H77 -0.13 6.21 18.99; H78 -1.12 7.85 18.22"}, "run_times": ["relaxations with the learned potential PET-MAD and D3(BJ) (74 atoms): 24 s on 8 vCPUs (AMD EPYC).", "search for the step's paths with the learned potential PET-MAD and D3(BJ) (78 atoms): 1,860 s on 16 vCPUs (Intel Xeon).", "r²SCAN+rVV10 relaxation in our DFT code, with the learned potential PET-MAD choosing the steps, 5 runs (74 to 78 atoms): 45 to 179 s each on 16 vCPUs (AMD EPYC, Intel Xeon).", "r²SCAN+rVV10 single point in our DFT code, with a search for lower electronic states, 7 runs (74 to 78 atoms): 88 to 303 s each on 16 vCPUs (AMD EPYC, Intel Xeon, Intel Xeon 6975P-C).", "r²SCAN+rVV10 relaxation of a molecule in our DFT code, with the learned potential PET-MAD choosing the steps, 3 runs (2 to 4 atoms): 12 to 22 s each on 8 vCPUs (AMD EPYC).", "r²SCAN+rVV10 single point of a molecule in our DFT code, with a search for lower electronic states, 2 runs (2 to 4 atoms): 16 to 35 s each on 8 vCPUs (AMD EPYC, Intel Xeon).", "r²SCAN+rVV10 search for saddles and their ends in our DFT code, with the learned potential PET-MAD choosing the steps (78 atoms): 1,818 s on 16 vCPUs (AMD EPYC).", "rev-vdW-DF2 single point of a molecule in our DFT code, with a search for lower electronic states, 2 runs (2 to 4 atoms): 9 to 23 s each on 8 vCPUs (AMD EPYC).", "RPBE single point of a molecule in our DFT code, with a search for lower electronic states, 2 runs (2 to 4 atoms): 6 to 17 s each on 8 vCPUs (AMD EPYC).", "HSE06-D3(BJ) single point of a molecule in our DFT code, with a search for lower electronic states, 2 runs (2 to 4 atoms): 10 to 36 s each on 8 vCPUs (AMD EPYC, Intel Xeon).", "ωB97M-V single point of a molecule in our DFT code, with a search for lower electronic states, 2 runs (2 to 4 atoms): 29 to 52 s each on 8 vCPUs (AMD EPYC).", "rev-vdW-DF2 single point in our DFT code, with a search for lower electronic states (74 atoms): 196 s on 16 vCPUs (Intel Xeon).", "RPBE single point in our DFT code, with a search for lower electronic states (74 atoms): 105 s on 16 vCPUs (Intel Xeon).", "HSE06-D3(BJ) single point in our DFT code, with a search for lower electronic states (74 atoms): 21 s on one H100.", "ωB97M-V single point in our DFT code, with a search for lower electronic states (74 atoms): 66 s on one H100.", "rev-vdW-DF2 single points on 2 structures in our DFT code, with a search for lower electronic states (78 atoms): 175 s on 16 vCPUs (AMD EPYC).", "RPBE single points on 2 structures in our DFT code, with a search for lower electronic states (78 atoms): 120 s on 16 vCPUs (AMD EPYC).", "HSE06-D3(BJ) single points on 2 structures in our DFT code, with a search for lower electronic states (78 atoms): 61 s on one H100.", "ωB97M-V single points on 2 structures in our DFT code, with a search for lower electronic states (78 atoms): 133 s on one H100.", "r²SCAN+rVV10 force constants by finite differences in our DFT code, 3 runs (74 to 78 atoms): 449 to 1,415 s each on 16 vCPUs (AMD EPYC, Intel Xeon).", "r²SCAN+rVV10 force constants by finite differences in our DFT code, 2 runs (2 to 4 atoms): 36 to 68 s each on 8 vCPUs (AMD EPYC, Intel Xeon)."]}